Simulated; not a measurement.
{"formula": "LaPdAs", "space_group": "P6_3/mmc", "property": "relaxed structure and formation energy", "method": {"name": "r²SCAN", "program": "dft", "known_error": "On compounds other than oxides and halides in our tests, it missed measured formation enthalpies by 0.06 eV per atom and volumes by 1.6% on average. Its competing phases and elements may have used any of our builds. Put on one zero, their energies agreed within 0.13 meV per atom in nine of ten, but about one magnetic run in fifty ended in another state."}, "notes": ["A learned potential took the relaxation's first steps, and DFT finished it. No distortion of lower symmetry was looked for, except any that an order of spins or orbitals brings, so the crystal may be unstable against one.", "The hull is built from a list of measured and predicted phases of these elements, in the same method. Most of those were relaxed by a learned potential and then loosely by DFT, which in a few left the potential's cell as it was.", "In our tests the cohesive energies of 22 transition metals missed by 0.4 eV per atom on average, and a compound carries its elements' errors in proportion.", "The states at the Fermi level are averaged over about 0.1 eV.", "The formation energy is relative to double hcp La, fcc Pd (ferromagnetic in r²SCAN, unlike the real metal; the moments lower that metal by about 10 meV per Pd atom) and black As (not its usual form).", "The relaxed crystal is itself among the listed phases, one from the Materials Project."], "values": {"formation_energy_eV_per_atom": -1.398, "energy_above_hull_meV_per_atom": 0, "cohesive_energy_eV_per_atom": 5.03, "band_gap_eV": 0.0, "states_at_fermi_level_per_eV_per_atom": 0.11, "unenhanced_sommerfeld_coefficient_mJ_per_K2_per_mol_of_atoms": 0.27, "density_g_per_cm3": 7.9, "volume_Å3_per_atom": 22.44, "magnetic_order": "none", "dimensions_of_bonding": 3, "is_polar": false, "nearest_neighbours_Å": {"Pd–As": 2.54, "La–Pd": 3.24}, "neighbours": {"La": "6 Pd at 3.24 Å, 6 As at 3.24 Å and 2 La at 4.00 Å [LaAs₆ octahedron, angles 86 to 94°]", "Pd": "3 As at 2.54 Å and 6 La at 3.24 Å [PdAs₃ trigonal plane]", "As": "3 Pd at 2.54 Å and 6 La at 3.24 Å"}, "lowest_mixture_of_other_formulas": [{"formula": "La2PdAs2", "space_group": "P6_3/mmc", "share_of_atoms": 0.714, "formation_energy_eV_per_atom": -1.572, "structure_is_from": "Alexandria"}, {"formula": "La2Pd8As", "space_group": "Amm2", "share_of_atoms": 0.175, "formation_energy_eV_per_atom": -0.758, "structure_is_by_analogy": true}, {"formula": "LaPd4As2", "space_group": "P4_2/mnm", "share_of_atoms": 0.111, "formation_energy_eV_per_atom": -0.829, "structure_is_from": "Alexandria"}], "energy_above_that_mixture_meV_per_atom": -51}, "structure": {"cell": {"a": 4.407, "c": 8.007}, "sites": [["La", "2a", 0, 0, 0], ["Pd", "2c", "1/3", "2/3", 0.25], ["As", "2d", "1/3", "2/3", 0.75]], "relaxed_in": "r²SCAN", "before_relaxation": {"source": "a calculated one from the Materials Project", "space_group": "P6_3/mmc", "cell": {"a": 4.404, "c": 8.019}, "sites": [["La", "2a", 0, 0, 0], ["Pd", "2c", "1/3", "2/3", 0.25], ["As", "2d", "1/3", "2/3", 0.75]]}}, "notes_on_the_results": {"notes": ["Through its 6 As, La shares faces with 2 La, edges with 6 La and 6 Pd, and corners with 12 La (La–As–La 134°) and 6 Pd. Through its 3 As, Pd shares edges with 6 La, and corners with 6 La and 6 Pd (Pd–As–Pd 120°).", "Another structure of this formula, in space group P6_3/mmc too, lies 3 meV per atom above the crystal, which counts as a tie, and has nearly the same volume.", "No lower state came from starting with parallel spins.", "It has no gap, as the valence and conduction bands overlap, by at least 0.32 eV."]}, "run_times": {"relaxation_and_ground_state": ["r²SCAN single point, 5 runs (6 atoms): from 6 s (320 k-points, light settings) to 10 s (726 k-points) on 4 vCPUs, summing to 41 s.", "r²SCAN relaxation (6 atoms, 405 k-points, 4 steps): 11 s on 4 vCPUs (Intel Xeon).", "r²SCAN single point with band energies, 3 runs (6 atoms, 405 k-points): from 7 s (bands at 18 k-points) to 16 s (bands at 147 k-points) on 4 vCPUs, summing to 31 s.", "r²SCAN single point with band energies (6 atoms, 405 k-points, bands at 416 k-points): 9 s on 16 vCPUs (AMD EPYC).", "Together these used 7.9 vCPU-minutes."]}}